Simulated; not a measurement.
{"formula": "LaYMg14", "space_group": "P-6m2", "property": "electric field gradients and quadrupole couplings", "method": {"name": "r²SCAN", "program": "dft", "known_error": "In our tests on 74 crystals, 83 quadrupole couplings of various elements lay typically 10% from the measured ones, and within 25% four times in five, though small ones can be far off."}, "notes": ["The gradients are for atoms at rest. Vzz is the tensor's principal value of largest size. A coupling is the size of eQVzz/h, for the isotope's tabulated quadrupole moment Q (Stone, IAEA, INDC(NDS)-0833, 2021). A site's number counts its element's sites in the structure's order."], "caution": "Some of these results are doubtful; see the notes after them.", "structure": {"cell": {"a": 6.67, "c": 10.342}, "sites": [["La", "1a", 0, 0, 0], ["Y", "1b", 0, 0, 0.5], ["Mg", "2h", "1/3", "2/3", 0.2459], ["Mg", "3j", 0.5068, 0.4932, 0], ["Mg", "3k", 0.5028, 0.4972, 0.5], ["Mg", "6n", 0.8279, 0.1721, 0.2536]], "relaxed_in": "r²SCAN", "starting_structure": "a calculated one from the Alexandria database"}, "values": {"sites": {"La": {"Vzz_1e21_V_per_m2": 4.74, "asymmetry": 0.0, "Vzz_axis": "along c", "isotope": "139La", "quadrupole_coupling_size_MHz": 23.6, "highest_NQR_line_MHz": 5.06}, "Y": {"Vzz_1e21_V_per_m2": 3.5, "asymmetry": 0.0}, "Mg1": {"Vzz_1e21_V_per_m2": -0.23, "asymmetry": 0.0, "isotope": "25Mg", "quadrupole_coupling_size_MHz": 1.09, "highest_NQR_line_MHz": 0.326}, "Mg2": {"Vzz_1e21_V_per_m2": -0.73, "asymmetry": 0.94, "isotope": "25Mg", "quadrupole_coupling_size_MHz": 3.49, "highest_NQR_line_MHz": 0.933}, "Mg3": {"Vzz_1e21_V_per_m2": -1.18, "asymmetry": 0.43, "isotope": "25Mg", "quadrupole_coupling_size_MHz": 5.7, "highest_NQR_line_MHz": 1.65}, "Mg4": {"Vzz_1e21_V_per_m2": -0.51, "asymmetry": 0.37, "isotope": "25Mg", "quadrupole_coupling_size_MHz": 2.43, "highest_NQR_line_MHz": 0.712}}}, "ground_state": {"method": "r²SCAN", "program": "dft", "energy_above_hull_meV_per_atom": 99, "magnetic_order": "none"}, "notes_on_the_results": {"notes": ["At La, a coarser mesh of k-points changes the gradient by 5%.", "At Y, Mg1, Mg2, Mg3 and Mg4, a coarser mesh of k-points may change the gradient by up to a quarter, or by 0.04 × 10²¹ V/m² where it is small.", "Where the asymmetry is near 1, Vzz's sign and axis say little.", "The remaining notes are on the crystal's structure and ground state.", "Learned potentials relaxed some other structures of this formula and put them higher, and DFT didn't calculate them, so one may still be lower."]}, "run_times": {"this_property": ["r²SCAN single point with electric field gradients (16 atoms, 600 k-points): 28 s on 16 vCPUs (Intel Xeon).", "r²SCAN single point with electric field gradients (16 atoms, 320 k-points): 44 s on 4 vCPUs (Intel Xeon).", "Together these used 10 vCPU-minutes."]}}